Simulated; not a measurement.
{"formula": "FeV3O8", "space_group": "Cm", "property": "orbital make-up of the electronic states", "method": {"name": "r²SCAN+U (U = 2.5 eV on Fe and 1 eV on V), with Löwdin's projections of the states", "program": "our DFT code", "known_error": "In our tests on eleven compounds of Cr to Ni, VASP's U, which acts on other orbitals than our DFT code's, gave the d states 1 to 9 points more of the valence edge, in one made the lowest empty state another band's, and moved the d states' centre up by up to 0.4 eV and the anion's p down by up to 0.6 in the five where those were compared, while another choice of orbitals often changes a share by 10 to 60% of itself."}, "notes": ["Our DFT code projects the states on free atoms' orbitals, made orthogonal by Löwdin's method, and our own script averages over energy, so counts and shares are approximate.", "A shell's centre is the mean energy of the middle 80% of its filled states, over all its element's atoms, and its marks are the means around their 10% and 90% points. Its count includes its share of the bonds, so a formally empty shell has one too.", "What a shell has below the lowest energy that is counted, as in the 2s bands of N, O and F, is left out, so its count can be short.", "Energies are from the valence-band top, and states are counted down to −12 eV. A shell may have gaps between its marks, so its centre is a mean and needn't be a level. Weight in a distant band can pull a mark far out, and the centre too.", "The U lowers the filled states of the shell that it acts on and raises the empty ones, so these figures depend on its size.", "The shares of the highest filled and the lowest empty state are means over any states that are degenerate with them. Those within 0.3 eV can differ, since a flatter band nearby can outweigh that state.", "The rest of the states lies in shells that aren't named, such as most elements' outer s, or in no orbital, as between the atoms. Most metals' empty p shells aren't projected on, so their neighbours' counts and shares take in part of that weight.", "The remaining notes are on the crystal's structure and ground state.", "In our tests on oxides, the gap in r²SCAN with a U missed measured ones by 0.5 eV on average, and was about as often too wide as too narrow.", "r²SCAN+U can choose the wrong magnetic order, or give one to a crystal that really has none."], "caution": "The crystal's structure or ground state is in some doubt; see the notes after the results.", "structure": {"cell": {"a": 11.943, "b": 3.742, "c": 6.453, "beta": 106.49}, "sites": [["Fe", "2a", 0, 0, 0], ["V", "2a", 0.1088, 0, 0.5807], ["V", "2a", 0.303, 0, 0.0138], ["V", "2a", 0.4109, 0, 0.5895], ["O", "2a", 0.0773, 0, 0.3173], ["O", "2a", 0.1552, 0, 0.9489], ["O", "2a", 0.2607, 0, 0.6668], ["O", "2a", 0.3491, 0, 0.3227], ["O", "2a", 0.4611, 0, 0.9414], ["O", "2a", 0.5773, 0, 0.6117], ["O", "2a", 0.8397, 0, 0.0186], ["O", "2a", 0.9522, 0, 0.6481]], "relaxed_in": "r²SCAN+U (U = 2.5 eV on Fe and 1 eV on V)", "starting_structure": "a calculated one from the Alexandria database"}, "values": {"filled_shells": {"Fe 3d": {"electrons_per_atom": 5.6, "centre_eV": -6.57, "lower_mark_eV": -7.9, "upper_mark_eV": -2.6}, "V 3d": {"electrons_per_atom": 2.9, "centre_eV": -4.27, "lower_mark_eV": -6.5, "upper_mark_eV": -0.4}, "O 2p": {"electrons_per_atom": 4.9, "centre_eV": -4.19, "lower_mark_eV": -6.5, "upper_mark_eV": -2.1}}, "shares_within_0.3_eV_of_the_valence_band_top_percent": {"V 3d": 69, "O 2p": 26, "Fe 3d": 4, "the rest": 2}, "shares_within_0.3_eV_of_the_conduction_band_bottom_percent": {"V 3d": 74, "O 2p": 19, "Fe 3d": 5, "the rest": 3}, "shares_of_the_highest_filled_state_percent": {"V 3d": 65, "O 2p": 29, "Fe 3d": 4, "the rest": 2}, "shares_of_the_lowest_empty_state_percent": {"V 3d": 76, "O 2p": 18, "Fe 3d": 3, "the rest": 3}}, "ground_state": {"method": "r²SCAN+U", "program": "our DFT code", "energy_above_hull_meV_per_atom": 25, "magnetic_order": "antiferromagnetic"}, "notes_on_the_results": {"notes": ["The remaining notes are on the crystal's structure and ground state.", "Another structure of this formula, one from Alexandria in space group P-1, lies 6 meV per atom below the crystal.", "In its magnetic order, a distortion shifts atoms by up to 0.01 Å, which is averaged out in the structure that is given.", "The electrons with a U may settle in several states, and this is the lowest that a search found in this cell."]}, "run_times": {"this_property": ["Our DFT code, r²SCAN+U single point with density of states (24 atoms, 5×5×5 k-mesh, 900-point k-mesh for the density of states, spin-polarised): 4.4 min on 16 vCPUs (AMD EPYC)."]}}